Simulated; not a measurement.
{"formula": "Zn2Cr3O8", "space_group": "P6_3mc", "property": "electric field gradients and quadrupole couplings", "method": {"name": "r²SCAN+U (U = 1 eV on Cr)", "program": "dft", "known_error": "In our tests on 74 crystals, none a known magnet or with a U, 83 quadrupole couplings lay typically 10% from the measured ones, but small ones can be far off, and in four salts with nearly degenerate d orbitals Fe's Mössbauer splittings were mostly 1.6 to 3 times too large."}, "notes": ["The gradients are for atoms at rest. Vzz is the tensor's principal value of largest size. A coupling is the size of eQVzz/h, for the isotope's tabulated quadrupole moment Q (Stone, IAEA, INDC(NDS)-0833, 2021). A site's number counts its element's sites in the structure's order.", "The gradients are those of the magnetic state, whose order, uneven filling of the orbitals or slight distortion can give a site a gradient or an asymmetry that the structure's symmetry forbids. Where it makes a site's atoms differ, the largest is given. An NQR line leaves out the hyperfine field of that order, which would split it.", "The remaining notes are on the crystal's structure and ground state.", "r²SCAN+U can choose the wrong magnetic order, or give one to a crystal that really has none."], "caution": "The crystal's structure or ground state is in some doubt; see the notes after the results.", "values": {"sites": {"Zn1": {"Vzz_1e21_V_per_m2": 0.188, "asymmetry": 0.0, "Vzz_axis": "along c (towards a neighbouring O)", "isotope": "67Zn", "quadrupole_coupling_size_MHz": 0.556, "highest_NQR_line_MHz": 0.167}, "Zn2": {"Vzz_1e21_V_per_m2": -1.38, "asymmetry": 0.0, "Vzz_axis": "along c", "isotope": "67Zn", "quadrupole_coupling_size_MHz": 4.06, "highest_NQR_line_MHz": 1.22}, "Cr": {"Vzz_1e21_V_per_m2": -6.69, "asymmetry": 0.25, "isotope": "53Cr", "quadrupole_coupling_size_MHz": 24.3, "highest_NQR_line_MHz": 12.3}, "O1": {"Vzz_1e21_V_per_m2": -2.36, "asymmetry": 0.0, "isotope": "17O", "quadrupole_coupling_size_MHz": 1.46, "highest_NQR_line_MHz": 0.439}, "O2": {"Vzz_1e21_V_per_m2": 0.95, "asymmetry": 0.0, "isotope": "17O", "quadrupole_coupling_size_MHz": 0.585, "highest_NQR_line_MHz": 0.176}, "O3": {"Vzz_1e21_V_per_m2": 1.05, "asymmetry": 0.05, "isotope": "17O", "quadrupole_coupling_size_MHz": 0.65, "highest_NQR_line_MHz": 0.195}, "O4": {"Vzz_1e21_V_per_m2": -2.15, "asymmetry": 0.69, "isotope": "17O", "quadrupole_coupling_size_MHz": 1.33, "highest_NQR_line_MHz": 0.37}}}, "structure": {"cell": {"a": 5.782, "c": 9.327}, "sites": [["Zn", "2b", "1/3", "2/3", 0], ["Zn", "2b", "1/3", "2/3", 0.3973], ["Cr", "6c", 0.1626, 0.8374, 0.6811], ["O", "2a", 0, 0, 0.0719], ["O", "2b", "1/3", "2/3", 0.7913], ["O", "6c", 0.1623, 0.8377, 0.2759], ["O", "6c", 0.4813, 0.5187, 0.5617]], "relaxed_in": "r²SCAN+U (U = 1 eV on Cr)", "starting_structure": "a calculated one from the Materials Project"}, "ground_state": {"method": "r²SCAN+U", "program": "dft", "energy_above_hull_meV_per_atom": 71, "magnetic_order": "ferromagnetic"}, "notes_on_the_results": {"notes": ["The remaining notes are on the crystal's structure and ground state.", "The electrons with a U may settle in several states, and this is the lowest that a search found in this cell.", "In our tests on oxides of tetravalent or pentavalent Cr, so narrow a gap in r²SCAN with a U was typically a quarter of HSE06's. So it may be several times too narrow, though the only one that we could set against measurement was too wide."]}, "run_times": {"this_property": ["r²SCAN+U single point with electric field gradients (26 atoms, 196 k-points, spin-polarised): 29 s on 16 vCPUs (AMD EPYC)."]}}